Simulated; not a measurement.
{"formula": "Mo2NCl8", "space_group": "P2/c", "property": "magnetic ordering temperature, exchange couplings and magnons", "method": {"name": "r²SCAN+U+rVV10 (U = 2.7 eV on Mo) fit to collinear orders' energies, with a classical Monte Carlo", "program": "The DFT code and UppASD 6.0.2", "known_error": "On oxides and fluorides with a U it was mostly too low, and came within a quarter of the measured ordering temperature for 7 of 9 in our first test but only 1 of 11 in a second, where it gave 0.1 to 2 times the measured one, and it was far too high for a ferromagnetic iodide."}, "notes": ["The couplings are from the energies of collinear orders, with the relaxed crystal held. 17 runs were made, in cells of up to 88 atoms. The k-meshes have 12 to 18 points.", "The magnons are from linear spin-wave theory without anisotropy.", "The Curie–Weiss temperature is much rougher than an ordering temperature, and can have the wrong sign where couplings compete.", "A coupling's neighbours are the number of such pairs that an atom of its first site has, on average.", "With the same couplings, quantum spins S would have mean-field and Curie–Weiss temperatures (S + 1)/S times as large as these classical ones.", "With a U the couplings and magnons may still be too strong. Classical spins order too low, which can hide that in the temperature.", "An element's sites are numbered as they come in the structure.", "The remaining notes are on the crystal's structure and ground state.", "A real form can lie above another if it is made at high pressure or temperature. DFT can also misrank two forms, as r²SCAN puts rutile above anatase, and hcp Co above bcc.", "r²SCAN+U+rVV10 can choose the wrong magnetic order, or give one to a crystal that really has none.", "A U can give moments to a compound with one d electron that really has none, as it does the metal SrVO₃, and VO₂, whose ions really pair."], "caution": "The crystal's structure or ground state is in some doubt; see the notes after the results.", "structure": {"cell": {"a": 10.021, "b": 6.267, "c": 17.819, "beta": 101.96}, "sites": [["Mo", "4g", 0.0598, 0.0486, 0.161], ["Mo", "4g", 0.3916, 0.176, 0.6245], ["N", "4g", 0.2018, 0.0567, 0.6416], ["Cl", "2e", 0, 0.7651, 0.25], ["Cl", "2f", 0.5, 0.0128, 0.25], ["Cl", "4g", 0.053, 0.3657, 0.1002], ["Cl", "4g", 0.1001, 0.1183, 0.9293], ["Cl", "4g", 0.1663, 0.1974, 0.2826], ["Cl", "4g", 0.2841, 0.3232, 0.5118], ["Cl", "4g", 0.3431, 0.4388, 0.7009], ["Cl", "4g", 0.4008, 0.3047, 0.8869], ["Cl", "4g", 0.4112, 0.1555, 0.0771]], "relaxed_in": "r²SCAN+U+rVV10 (U = 2.7 eV on Mo)", "starting_structure": "a measured one from the Crystallography Open Database"}, "values": {"neel_temperature_K": 11, "mean_field_temperature_K": 32, "curie_weiss_temperature_K": -23, "model_keeps_the_order": true, "magnon_bandwidth_meV": 19, "fastest_magnon_speed_km_per_s": 10, "slowest_magnon_speed_km_per_s": 3.1, "mean_spins_with_what_they_induce_μB": {"Mo2": 1.0}, "chief_couplings": [{"pair": "Mo2–Mo2", "distance_Å": 4.55, "neighbours": 1, "spins": "opposed", "J_meV": -4.49}, {"pair": "Mo2–Mo2", "distance_Å": 5.77, "neighbours": 1, "spins": "parallel", "J_meV": 0.89}, {"pair": "Mo2–Mo2", "distance_Å": 6.27, "neighbours": 2, "spins": "opposed", "J_meV": 0.19}, {"pair": "Mo2–Mo2", "distance_Å": 6.7, "neighbours": 1, "spins": "opposed", "J_meV": -3.13}, {"pair": "Mo2–Mo2", "distance_Å": 8.47, "neighbours": 1, "spins": "parallel", "J_meV": 0.21}, {"pair": "Mo2–Mo2", "distance_Å": 9.18, "neighbours": 2, "spins": "opposed", "J_meV": 0.05}]}, "ground_state": {"method": "r²SCAN+U+rVV10", "program": "dft", "energy_above_hull_meV_per_atom": 199, "magnetic_order": "antiferromagnetic"}, "notes_on_the_results": {"notes": ["They are fitted to E = −Σ J e·e over pairs of unit vectors, so a positive J favours parallel spins. There are 8 couplings, out to 9.2 Å, which take in those of longer bonds. Of the couplings, 2 are too small to tell from none, and taken as none. The fit misses the energies by 0.04 meV per spin, where those energies span 8.7 meV per spin.", "All of one atom's couplings add up to: Mo2 +8.24 meV. In such a sum each counts as positive where it favours this order. In the model, parallel spins lie 7.1 meV per spin above this order, with the structure held.", "In the model this order is stable against every small turn, so no spiral, canting or other order lies lower.", "The remaining notes are on the crystal's structure and ground state.", "The crystal's relaxation began in space group Pc with 44 atoms in the primitive cell, and ended within 0.03 Å of the higher symmetry of space group P2/c.", "Another structure of this formula, one built by analogy with a form of W₂NCl₈, in space group P-1, lies 11 meV per atom below the crystal.", "The gap in r²SCAN+U+rVV10 may be too narrow, but a U on Mo or W can also open a gap in a crystal that is really a metal."]}, "run_times": {"this_property": ["r²SCAN+U+rVV10 single point, 17 runs (spin-polarised): from 38 s (44 atoms, 18 k-points) to 2.8 min (88 atoms, 15 k-points) on 16 vCPUs (AMD EPYC), summing to 31 min.", "UppASD, classical Heisenberg Monte Carlo temperature scan with the model's ground state and spin waves (8 spins and 32 couplings per cell, supercells of some thousands of spins): 20 s on 16 vCPUs (AMD EPYC).", "Together these used 8.3 vCPU-hours."]}}